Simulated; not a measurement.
{"series": "Wet etching of Si(NH₂)₂(OH)–NH₂, with 3 further water molecules", "what_changes": "the etchant", "about": "These values are gathered from the members' own records, and the series may have further members that aren't given here. A pair of members is compared in the methods that have both. The methods disagree on it if two put it in opposite orders, each by more than any stated margin, and it's otherwise too close to tell if one is within that margin. Signs are counted likewise. A percentage is null where the mean size is within the margin. Agreement between methods doesn't show that they're right.", "quantities": [{"quantity": "the free-energy barrier at 25 °C, in kJ/mol, as the largest rise from the separate reactants, their complex or an intermediate", "methods_and_checks": ["Each cluster is a free molecule, whose name gives the bond that breaks after a dash, or as atoms 1 and 2 of its SMILES, and one step's rate isn't a film's etch rate. The functionals' values are def2-TZVPD single points by PySCF 2.15.1, in SMD water unless another continuum is named, on B3LYP-D4's structures, which a learned potential proposed, and with B3LYP-D4's vibrations. Any CCSD(T) is Psi4 1.11's DLPNO, with MP2's correction to the basis limit and ωB97M-V's solvation. The separate reactants are the cluster alone, and the etchant with its waters, each at 1 mol/L but for water, which is pure. Every method's barrier is along the path whose top is the lowest found by ωB97M-V, though it may start from a minimum beside that path, and every method's highest free energy is on that same path, which needn't be the lowest by the other methods. These calculations missed their check against measurements. ωB97M-V's barriers are 13 kJ/mol (17%) off on average for molecules in water, and order 49 of 53 clearly different pairs rightly, but its differences are about as far off as the measured ones are large. Against films' etch rates it's 27 kJ/mol (30%) off for Si, Ge and their compounds, and 44 (54%) too low for metals' oxides. It orders only 24 of 35 clear pairs of films rightly, and wrongly makes nitride faster than silica in dilute HF, and Ge slower than Si in H₂O₂.", {"for": ["OH⁻", "H₃O⁺ (hydrolysis)", "water, helped by H₃PO₄", "water, helped by NH₃", "OH⁻ with N(CH₃)₄⁺"], "about": "Water's own path also runs in such a bath, so a barrier above water's doesn't mean that this etchant slows the step."}, {"for": ["two HF", "HF with H₃O⁺", "F⁻ with NH₄⁺", "HF₂⁻ with NH₄⁺", "HF with HCl", "HF with H₃PO₄", "H₃PO₄ with H₃O⁺", "OH⁻ with N(CH₃)₄⁺"], "about": "The etchant's parts start together, and the cost of bringing them together from a dilute bath is left out."}], "members": [{"member": "water", "note": "Associative.", "ωB97M-V": 59.4, "PBE0-D3(BJ)": 49.2, "r²SCAN-D4": 39.0, "LC-ωPBE-D3(BJ)": 52.0, "CCSD(T)": 66.7, "ωB97M-V in C-PCM": 70.1}, {"member": "OH⁻", "note": "Associative.", "ωB97M-V": 64.1, "PBE0-D3(BJ)": 66.7, "r²SCAN-D4": 60.4, "LC-ωPBE-D3(BJ)": 71.2, "CCSD(T)": 68.4, "ωB97M-V in C-PCM": 71.1}, {"member": "H₃O⁺ (hydrolysis)", "note": "Associative. Its record lists a doubt.", "ωB97M-V": 33.5, "PBE0-D3(BJ)": 33.8, "r²SCAN-D4": 34.2, "LC-ωPBE-D3(BJ)": 38.7, "CCSD(T)": 37.4, "ωB97M-V in C-PCM": 28.8}, {"member": "HF", "note": "Associative.", "ωB97M-V": 19.8, "PBE0-D3(BJ)": 29.0, "r²SCAN-D4": 24.4, "LC-ωPBE-D3(BJ)": 24.2, "CCSD(T)": 19.9, "ωB97M-V in C-PCM": 28.8}, {"member": "F⁻", "note": "Associative.", "ωB97M-V": 59.7, "PBE0-D3(BJ)": 60.8, "r²SCAN-D4": 53.8, "LC-ωPBE-D3(BJ)": 65.0, "CCSD(T)": 65.6, "ωB97M-V in C-PCM": 64.8}, {"member": "HF₂⁻", "note": "Associative.", "ωB97M-V": 43.6, "PBE0-D3(BJ)": 44.8, "r²SCAN-D4": 33.4, "LC-ωPBE-D3(BJ)": 45.5, "CCSD(T)": 52.9, "ωB97M-V in C-PCM": 52.7}, {"member": "two HF", "note": "Associative. Its zero leaves out the coming together of HF and HF from a dilute bath, whose free energy is +4 kJ/mol by ωB97M-V at 1 mol/L, from three waters round each.", "ωB97M-V": 47.6, "PBE0-D3(BJ)": 46.5, "r²SCAN-D4": 46.2, "LC-ωPBE-D3(BJ)": 51.9, "CCSD(T)": 51.9, "ωB97M-V in C-PCM": 43.8}, {"member": "H₂F₃⁻", "note": "Associative.", "ωB97M-V": 26.4, "PBE0-D3(BJ)": 27.6, "r²SCAN-D4": 30.2, "LC-ωPBE-D3(BJ)": 36.1, "CCSD(T)": 27.3, "ωB97M-V in C-PCM": 30.0}, {"member": "HF with H₃O⁺", "note": "Associative. Its zero leaves out the coming together of HF and H₃O⁺ from a dilute bath, whose free energy is +21 kJ/mol by ωB97M-V at 1 mol/L, from three waters round each.", "ωB97M-V": 47.8, "PBE0-D3(BJ)": 50.4, "r²SCAN-D4": 50.9, "LC-ωPBE-D3(BJ)": 53.3, "CCSD(T)": 50.4, "ωB97M-V in C-PCM": 44.2}, {"member": "F⁻ with NH₄⁺", "note": "Associative. Its zero leaves out the coming together of F⁻ and NH₄⁺ from a dilute bath, whose free energy is −6 kJ/mol by ωB97M-V at 1 mol/L, from three waters round each.", "ωB97M-V": 42.1, "PBE0-D3(BJ)": 46.0, "r²SCAN-D4": 39.3, "LC-ωPBE-D3(BJ)": 47.3, "CCSD(T)": 46.9, "ωB97M-V in C-PCM": 45.3}, {"member": "HF₂⁻ with NH₄⁺", "note": "Associative. Its zero leaves out the coming together of HF₂⁻ and NH₄⁺ from a dilute bath, whose free energy is +11 kJ/mol by ωB97M-V at 1 mol/L, from three waters round each.", "ωB97M-V": 24.1, "PBE0-D3(BJ)": 27.1, "r²SCAN-D4": 25.5, "LC-ωPBE-D3(BJ)": 32.0, "ωB97M-V in C-PCM": 26.9}, {"member": "HF with HCl", "note": "Associative. Its zero leaves out the coming together of Cl⁻, H₃O⁺ and HF from a dilute bath, whose free energy is +45 kJ/mol by ωB97M-V at 1 mol/L, from three waters round each.", "ωB97M-V": 36.2, "PBE0-D3(BJ)": 39.3, "r²SCAN-D4": 35.1, "LC-ωPBE-D3(BJ)": 45.7, "CCSD(T)": 39.0, "ωB97M-V in C-PCM": 25.8}, {"member": "HF with H₃PO₄", "note": "Associative. Its zero leaves out the coming together of HF and H₃PO₄ from a dilute bath, whose free energy is +3 kJ/mol by ωB97M-V at 1 mol/L, from three waters round each.", "ωB97M-V": 43.0, "PBE0-D3(BJ)": 43.0, "r²SCAN-D4": 41.9, "LC-ωPBE-D3(BJ)": 42.2, "ωB97M-V in C-PCM": 56.9}, {"member": "H₃PO₄", "note": "Associative.", "ωB97M-V": 42.3, "PBE0-D3(BJ)": 44.3, "r²SCAN-D4": 43.8, "LC-ωPBE-D3(BJ)": 48.5, "ωB97M-V in C-PCM": 40.3}, {"member": "H₂PO₄⁻", "note": "Associative.", "ωB97M-V": 26.0, "PBE0-D3(BJ)": 25.4, "r²SCAN-D4": 21.5, "LC-ωPBE-D3(BJ)": 22.1, "ωB97M-V in C-PCM": 38.0}, {"member": "H₃PO₄ with H₃O⁺", "note": "Associative. Its zero leaves out the coming together of H₃PO₄ and H₃O⁺ from a dilute bath, whose free energy is +10 kJ/mol by ωB97M-V at 1 mol/L, from three waters round each.", "ωB97M-V": 40.0, "PBE0-D3(BJ)": 45.5, "r²SCAN-D4": 42.5, "LC-ωPBE-D3(BJ)": 48.1, "ωB97M-V in C-PCM": 42.4}, {"member": "water, helped by H₃PO₄", "note": "Associative.", "ωB97M-V": 32.9, "PBE0-D3(BJ)": 35.6, "r²SCAN-D4": 35.0, "LC-ωPBE-D3(BJ)": 39.6, "ωB97M-V in C-PCM": 19.9}, {"member": "water, helped by NH₃", "note": "Direct.", "ωB97M-V": 58.9, "PBE0-D3(BJ)": 55.4, "r²SCAN-D4": 48.5, "LC-ωPBE-D3(BJ)": 58.1, "CCSD(T)": 65.6, "ωB97M-V in C-PCM": 72.2}, {"member": "OH⁻ with N(CH₃)₄⁺", "note": "Associative. Its zero leaves out the coming together of C₄H₁₂N⁺ and OH⁻ from a dilute bath, whose free energy is +6 kJ/mol by ωB97M-V at 1 mol/L, from three waters round each.", "ωB97M-V": 61.0, "PBE0-D3(BJ)": 68.9, "r²SCAN-D4": 63.6, "LC-ωPBE-D3(BJ)": 69.3, "ωB97M-V in C-PCM": 63.1}, {"member": "HO₂⁻, keeping its O–O bond", "note": "Associative.", "ωB97M-V": 51.6, "PBE0-D3(BJ)": 51.8, "r²SCAN-D4": 45.6, "LC-ωPBE-D3(BJ)": 56.0, "CCSD(T)": 54.8, "ωB97M-V in C-PCM": 53.5}], "agreement": {"margin": 4.0, "all methods": {"on_each_member's_sign": {"agree": 20, "disagree": 0}, "on_each_pair's_order": {"agree": 108, "disagree": 29, "too_close_to_tell": 53}}, "PBE0-D3(BJ) against ωB97M-V": {"on_each_member's_sign": {"agree": 20, "disagree": 0}, "on_each_pair's_order": {"agree": 148, "disagree": 0, "too_close_to_tell": 42}, "mean_difference": 1.55, "mean_absolute_difference_as_percent_of_the_mean_size": 7.2, "mean_absolute_difference_in_changes_between_members_as_percent_of_their_mean_size": 27.2}, "r²SCAN-D4 against ωB97M-V": {"on_each_member's_sign": {"agree": 20, "disagree": 0}, "on_each_pair's_order": {"agree": 137, "disagree": 4, "too_close_to_tell": 49}, "mean_difference": -2.26, "mean_absolute_difference_as_percent_of_the_mean_size": 10.4, "mean_absolute_difference_in_changes_between_members_as_percent_of_their_mean_size": 41.8}, "LC-ωPBE-D3(BJ) against ωB97M-V": {"on_each_member's_sign": {"agree": 20, "disagree": 0}, "on_each_pair's_order": {"agree": 145, "disagree": 0, "too_close_to_tell": 45}, "mean_difference": 4.34, "mean_absolute_difference_as_percent_of_the_mean_size": 13.1, "mean_absolute_difference_in_changes_between_members_as_percent_of_their_mean_size": 31.0}, "ωB97M-V in C-PCM against ωB97M-V": {"on_each_member's_sign": {"agree": 20, "disagree": 0}, "on_each_pair's_order": {"agree": 134, "disagree": 10, "too_close_to_tell": 46}, "mean_difference": 2.93, "mean_absolute_difference_as_percent_of_the_mean_size": 15.5, "mean_absolute_difference_in_changes_between_members_as_percent_of_their_mean_size": 55.3}, "CCSD(T) against ωB97M-V": {"on_each_member's_sign": {"agree": 13, "disagree": 0}, "on_each_pair's_order": {"agree": 63, "disagree": 0, "too_close_to_tell": 15}, "mean_difference": 4.32, "mean_absolute_difference_as_percent_of_the_mean_size": 9.5, "mean_absolute_difference_in_changes_between_members_as_percent_of_their_mean_size": 18.6}}}, {"quantity": "the path's highest free energy above the separate reactants at 25 °C, in kJ/mol", "methods_and_checks": ["Each cluster is a free molecule, whose name gives the bond that breaks after a dash, or as atoms 1 and 2 of its SMILES, and one step's rate isn't a film's etch rate. The functionals' values are def2-TZVPD single points by PySCF 2.15.1, in SMD water unless another continuum is named, on B3LYP-D4's structures, which a learned potential proposed, and with B3LYP-D4's vibrations. Any CCSD(T) is Psi4 1.11's DLPNO, with MP2's correction to the basis limit and ωB97M-V's solvation. The separate reactants are the cluster alone, and the etchant with its waters, each at 1 mol/L but for water, which is pure. Every method's barrier is along the path whose top is the lowest found by ωB97M-V, though it may start from a minimum beside that path, and every method's highest free energy is on that same path, which needn't be the lowest by the other methods. These calculations missed their check against measurements. ωB97M-V's barriers are 13 kJ/mol (17%) off on average for molecules in water, and order 49 of 53 clearly different pairs rightly, but its differences are about as far off as the measured ones are large. Against films' etch rates it's 27 kJ/mol (30%) off for Si, Ge and their compounds, and 44 (54%) too low for metals' oxides. It orders only 24 of 35 clear pairs of films rightly, and wrongly makes nitride faster than silica in dilute HF, and Ge slower than Si in H₂O₂.", {"for": ["OH⁻", "H₃O⁺ (hydrolysis)", "water, helped by H₃PO₄", "water, helped by NH₃", "OH⁻ with N(CH₃)₄⁺"], "about": "Water's own path also runs in such a bath, so a barrier above water's doesn't mean that this etchant slows the step."}, {"for": ["two HF", "HF with H₃O⁺", "F⁻ with NH₄⁺", "HF₂⁻ with NH₄⁺", "HF with HCl", "HF with H₃PO₄", "H₃PO₄ with H₃O⁺", "OH⁻ with N(CH₃)₄⁺"], "about": "The etchant's parts start together, and the cost of bringing them together from a dilute bath is left out."}], "members": [{"member": "water", "ωB97M-V": 59.4, "PBE0-D3(BJ)": 49.2, "r²SCAN-D4": 39.0, "LC-ωPBE-D3(BJ)": 52.0, "CCSD(T)": 66.7, "ωB97M-V in C-PCM": 70.1}, {"member": "OH⁻", "ωB97M-V": 64.1, "PBE0-D3(BJ)": 66.7, "r²SCAN-D4": 60.4, "LC-ωPBE-D3(BJ)": 71.2, "CCSD(T)": 68.4, "ωB97M-V in C-PCM": 71.1}, {"member": "H₃O⁺ (hydrolysis)", "ωB97M-V": -2.3, "PBE0-D3(BJ)": -2.2, "r²SCAN-D4": -5.7, "LC-ωPBE-D3(BJ)": 0.2, "CCSD(T)": 1.5, "ωB97M-V in C-PCM": -4.8}, {"member": "HF", "ωB97M-V": 10.1, "PBE0-D3(BJ)": 12.3, "r²SCAN-D4": 6.2, "LC-ωPBE-D3(BJ)": 9.7, "CCSD(T)": 15.6, "ωB97M-V in C-PCM": 21.7}, {"member": "F⁻", "ωB97M-V": 59.7, "PBE0-D3(BJ)": 60.8, "r²SCAN-D4": 53.8, "LC-ωPBE-D3(BJ)": 65.0, "CCSD(T)": 65.6, "ωB97M-V in C-PCM": 64.8}, {"member": "HF₂⁻", "ωB97M-V": 43.6, "PBE0-D3(BJ)": 44.8, "r²SCAN-D4": 33.4, "LC-ωPBE-D3(BJ)": 45.5, "CCSD(T)": 52.9, "ωB97M-V in C-PCM": 52.7}, {"member": "two HF", "ωB97M-V": -0.6, "PBE0-D3(BJ)": -0.1, "r²SCAN-D4": -5.3, "LC-ωPBE-D3(BJ)": -1.1, "CCSD(T)": 9.0, "ωB97M-V in C-PCM": 5.9}, {"member": "H₂F₃⁻", "ωB97M-V": 11.0, "PBE0-D3(BJ)": 16.1, "r²SCAN-D4": 6.0, "LC-ωPBE-D3(BJ)": 12.9, "CCSD(T)": 16.3, "ωB97M-V in C-PCM": 30.0}, {"member": "HF with H₃O⁺", "ωB97M-V": -21.4, "PBE0-D3(BJ)": -22.6, "r²SCAN-D4": -25.7, "LC-ωPBE-D3(BJ)": -23.6, "CCSD(T)": -17.2, "ωB97M-V in C-PCM": -27.0}, {"member": "F⁻ with NH₄⁺", "ωB97M-V": 42.1, "PBE0-D3(BJ)": 46.0, "r²SCAN-D4": 39.3, "LC-ωPBE-D3(BJ)": 47.3, "CCSD(T)": 46.9, "ωB97M-V in C-PCM": 45.3}, {"member": "HF₂⁻ with NH₄⁺", "ωB97M-V": 17.1, "PBE0-D3(BJ)": 14.9, "r²SCAN-D4": 9.0, "LC-ωPBE-D3(BJ)": 14.7, "ωB97M-V in C-PCM": 26.9}, {"member": "HF with HCl", "ωB97M-V": -27.5, "PBE0-D3(BJ)": -27.7, "r²SCAN-D4": -27.6, "LC-ωPBE-D3(BJ)": -29.1, "CCSD(T)": -27.7, "ωB97M-V in C-PCM": -34.5}, {"member": "HF with H₃PO₄", "ωB97M-V": -8.2, "PBE0-D3(BJ)": -13.6, "r²SCAN-D4": -20.7, "LC-ωPBE-D3(BJ)": -11.7, "ωB97M-V in C-PCM": -3.7}, {"member": "H₃PO₄", "ωB97M-V": 5.1, "PBE0-D3(BJ)": -0.9, "r²SCAN-D4": -5.1, "LC-ωPBE-D3(BJ)": 1.6, "ωB97M-V in C-PCM": 6.5}, {"member": "H₂PO₄⁻", "ωB97M-V": 26.0, "PBE0-D3(BJ)": 22.5, "r²SCAN-D4": 16.3, "LC-ωPBE-D3(BJ)": 22.1, "ωB97M-V in C-PCM": 38.0}, {"member": "H₃PO₄ with H₃O⁺", "ωB97M-V": -15.4, "PBE0-D3(BJ)": -24.4, "r²SCAN-D4": -23.2, "LC-ωPBE-D3(BJ)": -18.6, "ωB97M-V in C-PCM": -10.7}, {"member": "water, helped by H₃PO₄", "ωB97M-V": 6.4, "PBE0-D3(BJ)": 2.0, "r²SCAN-D4": -1.7, "LC-ωPBE-D3(BJ)": 4.1, "ωB97M-V in C-PCM": 12.9}, {"member": "water, helped by NH₃", "ωB97M-V": 58.9, "PBE0-D3(BJ)": 55.4, "r²SCAN-D4": 48.5, "LC-ωPBE-D3(BJ)": 58.1, "CCSD(T)": 65.6, "ωB97M-V in C-PCM": 72.2}, {"member": "OH⁻ with N(CH₃)₄⁺", "ωB97M-V": 61.0, "PBE0-D3(BJ)": 64.6, "r²SCAN-D4": 59.1, "LC-ωPBE-D3(BJ)": 69.3, "ωB97M-V in C-PCM": 60.3}, {"member": "HO₂⁻, keeping its O–O bond", "ωB97M-V": 51.6, "PBE0-D3(BJ)": 51.8, "r²SCAN-D4": 45.6, "LC-ωPBE-D3(BJ)": 56.0, "CCSD(T)": 54.8, "ωB97M-V in C-PCM": 53.5}], "agreement": {"margin": 4.0, "all methods": {"on_each_member's_sign": {"agree": 15, "disagree": 2, "too_close_to_tell": 3}, "on_each_pair's_order": {"agree": 160, "disagree": 7, "too_close_to_tell": 23}}, "PBE0-D3(BJ) against ωB97M-V": {"on_each_member's_sign": {"agree": 16, "disagree": 0, "too_close_to_tell": 4}, "on_each_pair's_order": {"agree": 168, "disagree": 0, "too_close_to_tell": 22}, "mean_difference": -1.26, "mean_absolute_difference_as_percent_of_the_mean_size": 11.2, "mean_absolute_difference_in_changes_between_members_as_percent_of_their_mean_size": 13.6}, "r²SCAN-D4 against ωB97M-V": {"on_each_member's_sign": {"agree": 16, "disagree": 1, "too_close_to_tell": 3}, "on_each_pair's_order": {"agree": 166, "disagree": 1, "too_close_to_tell": 23}, "mean_difference": -6.96, "mean_absolute_difference_as_percent_of_the_mean_size": 23.5, "mean_absolute_difference_in_changes_between_members_as_percent_of_their_mean_size": 13.9}, "LC-ωPBE-D3(BJ) against ωB97M-V": {"on_each_member's_sign": {"agree": 17, "disagree": 0, "too_close_to_tell": 3}, "on_each_pair's_order": {"agree": 172, "disagree": 0, "too_close_to_tell": 18}, "mean_difference": 0.245, "mean_absolute_difference_as_percent_of_the_mean_size": 11.5, "mean_absolute_difference_in_changes_between_members_as_percent_of_their_mean_size": 13.4}, "ωB97M-V in C-PCM against ωB97M-V": {"on_each_member's_sign": {"agree": 17, "disagree": 0, "too_close_to_tell": 3}, "on_each_pair's_order": {"agree": 172, "disagree": 0, "too_close_to_tell": 18}, "mean_difference": 5.52, "mean_absolute_difference_as_percent_of_the_mean_size": 24.0, "mean_absolute_difference_in_changes_between_members_as_percent_of_their_mean_size": 21.0}, "CCSD(T) against ωB97M-V": {"on_each_member's_sign": {"agree": 11, "disagree": 0, "too_close_to_tell": 2}, "on_each_pair's_order": {"agree": 68, "disagree": 0, "too_close_to_tell": 10}, "mean_difference": 5.36, "mean_absolute_difference_as_percent_of_the_mean_size": 15.5, "mean_absolute_difference_in_changes_between_members_as_percent_of_their_mean_size": 7.7}}}, {"quantity": "the free energy of the whole reaction with the neutral reagent, between separate molecules with no explicit water at 25 °C, in kJ/mol", "methods_and_checks": ["Each cluster is a free molecule, whose name gives the bond that breaks after a dash, or as atoms 1 and 2 of its SMILES, and one step's rate isn't a film's etch rate. The functionals' values are def2-TZVPD single points by PySCF 2.15.1, in SMD water unless another continuum is named, on B3LYP-D4's structures, which a learned potential proposed, and with B3LYP-D4's vibrations. Any CCSD(T) is Psi4 1.11's DLPNO, with MP2's correction to the basis limit and ωB97M-V's solvation. The separate reactants are the cluster alone, and the etchant with its waters, each at 1 mol/L but for water, which is pure.", "Against eight measured equilibria, ωB97M-V's net reactions are 28 kJ/mol (109%) too favourable for the four in which HF replaces a borate's OH, and 6 (47%) off on average for the rest.", {"for": ["HF"], "about": "Against the NBS tables (Wagman et al., J. Phys. Chem. Ref. Data 11, Suppl. 2, 1982), ωB97M-V in SMD hydrates a lone HF 14 kJ/mol (43%) too weakly, and a water 4 kJ/mol (16%) too strongly, which by itself makes the side with HF too high."}], "members": [{"member": "water", "ωB97M-V": -50.6, "PBE0-D3(BJ)": -48.2, "r²SCAN-D4": -52.9, "LC-ωPBE-D3(BJ)": -48.1, "CCSD(T)": -50.1, "ωB97M-V in C-PCM": -55.1}, {"member": "HF", "ωB97M-V": -93.7, "PBE0-D3(BJ)": -89.7, "r²SCAN-D4": -97.8, "LC-ωPBE-D3(BJ)": -90.5, "CCSD(T)": -92.8, "ωB97M-V in C-PCM": -95.4}, {"member": "H₃PO₄", "note": "The form of N[Si](N)(O)OP(=O)(O)O that is used has NH₃(Si) and O(P) in place of the named form's NH₂(Si) and OH(P), since none was found that is clearly lower by ωB97M-V.", "ωB97M-V": -73.8, "PBE0-D3(BJ)": -76.4, "r²SCAN-D4": -80.0, "LC-ωPBE-D3(BJ)": -77.8, "CCSD(T)": -74.4, "ωB97M-V in C-PCM": -68.4}], "agreement": {"margin": 4.0, "all methods": {"on_each_member's_sign": {"agree": 3, "disagree": 0}, "on_each_pair's_order": {"agree": 3, "disagree": 0}}, "PBE0-D3(BJ) against ωB97M-V": {"on_each_member's_sign": {"agree": 3, "disagree": 0}, "on_each_pair's_order": {"agree": 3, "disagree": 0}, "mean_difference": 1.27, "mean_absolute_difference_as_percent_of_the_mean_size": 4.1, "mean_absolute_difference_in_changes_between_members_as_percent_of_their_mean_size": 15.3}, "r²SCAN-D4 against ωB97M-V": {"on_each_member's_sign": {"agree": 3, "disagree": 0}, "on_each_pair's_order": {"agree": 3, "disagree": 0}, "mean_difference": -4.2, "mean_absolute_difference_as_percent_of_the_mean_size": 5.8, "mean_absolute_difference_in_changes_between_members_as_percent_of_their_mean_size": 9.0}, "LC-ωPBE-D3(BJ) against ωB97M-V": {"on_each_member's_sign": {"agree": 3, "disagree": 0}, "on_each_pair's_order": {"agree": 3, "disagree": 0}, "mean_difference": 0.567, "mean_absolute_difference_as_percent_of_the_mean_size": 4.4, "mean_absolute_difference_in_changes_between_members_as_percent_of_their_mean_size": 16.7}, "CCSD(T) against ωB97M-V": {"on_each_member's_sign": {"agree": 3, "disagree": 0}, "on_each_pair's_order": {"agree": 3, "disagree": 0}, "mean_difference": 0.267, "mean_absolute_difference_as_percent_of_the_mean_size": 0.9, "mean_absolute_difference_in_changes_between_members_as_percent_of_their_mean_size": 3.5}, "ωB97M-V in C-PCM against ωB97M-V": {"on_each_member's_sign": {"agree": 3, "disagree": 0}, "on_each_pair's_order": {"agree": 3, "disagree": 0}, "mean_difference": -0.267, "mean_absolute_difference_as_percent_of_the_mean_size": 5.3, "mean_absolute_difference_in_changes_between_members_as_percent_of_their_mean_size": 23.0}}}]}